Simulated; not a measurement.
{"material": "amorphous Al₅₂Ti₄₀Sc₈ oxide", "family": "amorphous high-κ oxides", "design": {"base": "Al", "second": "Sc", "second_percent": 8, "third": "Ti", "third_percent": 40, "fourth": null, "fourth_percent": 0, "nitrogen": 0}, "nominal_atomic_percent": {"Al": 19.26, "O": 62.96, "Sc": 2.96, "Ti": 14.81}, "method": "One cell of this glass, which learned potentials quenched from the melt and DFT then relaxed. One cell's values scatter about the glass's. Springs kept the hot anions from pairing. So fast a quench leaves more disorder than a real glass has, and the composition may really crystallise or unmix. VASP then calculated the cells in r²SCAN+rVV10 at one k-point, without spin. A cell counts as relaxed if no force is over 0.15 eV/Å. A learned potential proposes how the ions follow a strain or a field, and directions in which it slides are pinned. That can leave one cell's modulus a fifth too high. The moduli are Voigt's averages, an upper bound. Neighbours are counted within 1.32 times the cation's usual distance to its three nearest anions, and their means are over the cations. The mean bond length averages each kind of bond's median. The formation energy is from the elements' crystals and molecules, whose runs had their own cutoff and k-meshes, with no correction. The electrons' responses are plain r²SCAN's. The spectrum is of independent electrons on a finer mesh, with the empty bands raised by HSE06's shift. Tauc's line is fitted where α is 30,000 to 200,000 per cm, and no gap is given where it ends well below the cells' lowest transitions. The index is at 633 nm, from ε∞ in a finite field, with that spectrum's dispersion.", "check_against_measurements": {"summary": "Against measurements on dense films and bulk glasses of oxides and oxynitrides, this method's mean error, and its root-mean-square error in a change, were: density 1% low and 5% (45 cases); Young's modulus 18% low and 21% (29 cases); index 1% high and 3% (34 cases); dielectric constant κ 3% low and 37% (76 cases); Tauc gap 13% low and 23% (31 cases, and 1 with no value). Over amorphous materials of all sorts, they were 1% high and 2% for 50 bond lengths, and 1% high and 13% for 53 coordination numbers. No formation energy or thermal conductivity was compared.", "properties": {"density": {"bar": "met", "least_change_taken_as_resolved": "12%"}, "Young's modulus": {"bar": "missed, with an error in a change of 21% (23% among films), against a bar of 11% and 64% for predicting no change", "least_change_taken_as_resolved": "26%"}, "refractive index": {"bar": "missed, with an error in a change of 4.1% among films, against a bar of 3.5% and 19% for predicting no change", "least_change_taken_as_resolved": "7%"}, "dielectric constant κ": {"bar": "missed, with an error in a change of 37% (45% among films), against a bar of 15% and 90% for predicting no change", "least_change_taken_as_resolved": "57%"}, "Tauc gap": {"bar": "missed, with an error in a change of 23%, against a bar of 9% and 39% for predicting no change", "least_change_taken_as_resolved": "26%"}, "mean bond length": {"bar": "missed, with an error in a change of 2.7% among films, against a bar of 2% and 22% for predicting no change", "least_change_taken_as_resolved": "4%"}, "mean coordination number": {"bar": "missed, with an error in a change of 13% (15% among films), against a bar of 10% and 69% for predicting no change", "least_change_taken_as_resolved": "17%"}}}, "atoms_in_the_cell": {"Al": 19, "O": 61, "Sc": 3, "Ti": 14}, "density_g_per_cm3": 3.551, "youngs_modulus_gpa": 129.619, "mean_coordination": 5.0, "mean_bond_length_angstrom": 1.892, "formation_energy_ev_per_atom": -3.29, "static_dielectric_constant": 14.415, "refractive_index": 2.007, "tauc_gap_ev": 4.183, "bulk_modulus_gpa": 106.76, "shear_modulus_gpa": 49.944, "electronic_dielectric_constant": 3.873, "hse06_gap_between_levels_at_gamma_ev": 3.965, "failures": [], "structure_from_the_learned_potential": {"cubic_cell_side_angstrom": 10.212, "positions_angstrom": {"Al": [[2.277, 3.062, 9.201], [7.821, 0.57, 0.597], [1.189, 1.93, 6.309], [9.453, 6.957, 0.652], [9.908, 9.597, 5.266], [5.419, 0.355, 2.245], [2.945, 0.469, 0.899], [0.245, 9.397, 2.167], [3.235, 7.989, 1.449], [6.828, 5.229, 0.995], [2.135, 10.031, 8.596], [0.147, 1.265, 0.076], [3.351, 9.62, 6.302], [4.649, 7.476, 4.232], [1.062, 4.99, 7.156], [9.572, 3.644, 0.798], [2.067, 7.693, 3.846], [2.577, 4.073, 4.629], [8.402, 2.186, 6.032]], "O": [[10.137, 5.367, 0.84], [2.4, 5.571, 8.205], [6.624, 1.512, 1.571], [0.509, 3.422, 2.226], [7.635, 6.857, 0.781], [4.664, 0.619, 6.548], [5.144, 9.374, 8.981], [9.378, 7.873, 2.202], [2.541, 9.093, 10.155], [9.841, 1.221, 5.852], [5.977, 1.793, 8.917], [6.049, 8.418, 3.757], [6.148, 8.729, 6.434], [7.447, 3.194, 4.876], [8.337, 9.315, 4.361], [7.326, 4.677, 9.412], [0.46, 0.018, 3.749], [1.283, 0.927, 1.555], [5.868, 0.844, 3.936], [5.849, 3.922, 7.092], [7.624, 10.018, 9.131], [0.629, 7.954, 4.973], [6.768, 9.295, 1.387], [9.975, 7.804, 9.468], [4.766, 7.369, 0.348], [7.121, 0.989, 6.291], [6.313, 6.096, 2.613], [4.765, 6.309, 7.91], [9.409, 10.033, 0.884], [5.634, 3.532, 3.322], [7.13, 7.473, 8.586], [2.346, 6.512, 0.705], [1.144, 6.001, 3.38], [1.535, 3.234, 7.419], [3.044, 4.358, 2.989], [7.984, 4.093, 1.844], [8.762, 2.088, 0.348], [4.052, 1.702, 1.783], [9.337, 8.953, 6.843], [2.401, 5.346, 5.825], [7.545, 5.864, 6.438], [2.771, 3.868, 0.63], [9.942, 5.401, 8.28], [8.252, 6.444, 4.017], [5.208, 6.231, 5.343], [8.903, 1.865, 3.285], [3.374, 8.554, 4.921], [8.636, 3.124, 7.442], [1.721, 8.506, 2.333], [2.879, 8.645, 7.683], [0.632, 2.946, 9.863], [2.034, 0.488, 6.724], [5.4, 4.223, 0.595], [3.898, 3.622, 8.529], [2.754, 1.3, 9.469], [4.069, 9.559, 1.838], [0.393, 0.249, 8.82], [3.566, 7.03, 2.988], [10.08, 5.043, 5.759], [1.515, 2.634, 4.66], [3.915, 3.438, 5.582]], "Sc": [[6.694, 5.166, 4.489], [5.503, 2.33, 5.429], [3.191, 7.191, 9.033]], "Ti": [[1.71, 5.113, 1.631], [9.255, 9.151, 8.572], [0.512, 1.89, 3.208], [8.38, 4.824, 7.829], [5.994, 0.296, 7.897], [6.217, 8.268, 10.027], [3.875, 4.842, 7.049], [6.769, 9.73, 4.986], [7.479, 7.602, 2.673], [4.214, 3.493, 1.83], [5.742, 3.556, 8.885], [10.006, 6.335, 4.569], [6.27, 6.995, 7.06], [7.329, 2.675, 2.844]]}}, "structure_relaxed_by_dft": {"cubic_cell_side_angstrom": 10.236, "positions_angstrom": {"Al": [[2.282, 3.082, 9.241], [7.847, 0.564, 0.583], [1.192, 1.925, 6.332], [9.474, 6.973, 0.644], [9.931, 9.625, 5.28], [5.437, 0.356, 2.244], [2.96, 0.483, 0.907], [0.245, 9.43, 2.168], [3.225, 8.025, 1.441], [6.854, 5.232, 1.002], [2.172, 10.068, 8.629], [0.158, 1.285, 0.084], [3.363, 9.628, 6.322], [4.667, 7.494, 4.219], [1.044, 4.986, 7.163], [9.586, 3.653, 0.806], [2.079, 7.715, 3.849], [2.603, 4.066, 4.655], [8.423, 2.196, 6.041]], "O": [[10.153, 5.379, 0.837], [2.369, 5.535, 8.251], [6.66, 1.495, 1.576], [0.5, 3.442, 2.243], [7.662, 6.859, 0.785], [4.695, 0.594, 6.558], [5.173, 9.434, 9.027], [9.393, 7.91, 2.192], [2.547, 9.129, 10.188], [9.866, 1.226, 5.87], [6.035, 1.799, 8.941], [6.076, 8.436, 3.766], [6.199, 8.745, 6.474], [7.452, 3.187, 4.885], [8.361, 9.338, 4.382], [7.351, 4.668, 9.456], [0.434, 0.039, 3.75], [1.292, 0.944, 1.562], [5.878, 0.832, 3.944], [5.864, 3.934, 7.142], [7.666, 10.029, 9.138], [0.637, 7.992, 4.972], [6.787, 9.305, 1.386], [9.989, 7.834, 9.489], [4.729, 7.386, 0.322], [7.145, 0.995, 6.302], [6.333, 6.115, 2.608], [4.712, 6.308, 7.896], [9.446, 10.069, 0.874], [5.655, 3.538, 3.316], [7.042, 7.427, 8.625], [2.315, 6.543, 0.712], [1.149, 6.052, 3.369], [1.537, 3.231, 7.441], [3.04, 4.362, 3.009], [8.003, 4.092, 1.85], [8.787, 2.093, 0.347], [4.079, 1.716, 1.767], [9.376, 8.998, 6.871], [2.407, 5.338, 5.855], [7.548, 5.865, 6.449], [2.781, 3.891, 0.646], [9.939, 5.441, 8.257], [8.272, 6.463, 4.021], [5.252, 6.263, 5.324], [8.937, 1.898, 3.297], [3.391, 8.558, 4.938], [8.662, 3.152, 7.437], [1.726, 8.554, 2.351], [2.899, 8.67, 7.719], [0.636, 2.968, 9.899], [2.06, 0.492, 6.742], [5.412, 4.244, 0.604], [3.911, 3.608, 8.58], [2.767, 1.318, 9.505], [4.086, 9.587, 1.835], [0.426, 0.274, 8.845], [3.574, 7.06, 2.978], [10.124, 5.061, 5.733], [1.528, 2.635, 4.687], [3.945, 3.444, 5.605]], "Sc": [[6.719, 5.172, 4.481], [5.518, 2.316, 5.438], [3.143, 7.179, 9.058]], "Ti": [[1.703, 5.128, 1.647], [9.319, 9.214, 8.604], [0.524, 1.903, 3.226], [8.37, 4.842, 7.852], [6.031, 0.301, 7.917], [6.198, 8.272, 10.055], [3.858, 4.804, 7.1], [6.785, 9.741, 5.007], [7.506, 7.623, 2.675], [4.224, 3.514, 1.839], [5.77, 3.558, 8.924], [10.032, 6.367, 4.563], [6.242, 6.981, 7.056], [7.349, 2.671, 2.849]]}}, "run_times": ["melt and quench on the learned potential PET-MAD-S 1.6 (with VASP's single points, to correct its pressure), 6 runs (97 to 100 atoms): 4,310 to 6,159 s each on 4 vCPUs (AMD EPYC).", "r²SCAN+rVV10 relaxation in VASP, 6 runs (97 to 100 atoms): 573 to 7,699 s each on 16 vCPUs (AMD EPYC, Intel Xeon).", "r²SCAN response to a field in VASP, 4 runs (97 to 100 atoms): 1,252 to 1,912 s each on 16 vCPUs (AMD EPYC).", "r²SCAN+rVV10 force constants in VASP, 4 runs (97 to 100 atoms): 495 to 1,431 s each on 16 vCPUs (AMD EPYC, Intel Xeon).", "r²SCAN+rVV10 elastic constants in VASP, 5 runs (97 to 100 atoms): 977 to 3,124 s each on 16 vCPUs (AMD EPYC, Intel Xeon).", "HSE06 levels in VASP, 4 runs (97 to 100 atoms): 132 to 236 s each on 16 vCPUs (AMD EPYC, Intel Xeon).", "r²SCAN optical spectrum in VASP, 4 runs (97 to 100 atoms): 499 to 1,537 s each on 16 vCPUs (AMD EPYC, Intel Xeon)."]}